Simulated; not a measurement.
{"formula": "MgNbB4", "space_group": "P6/mmm", "property": "relaxed structure and formation energy", "method": {"name": "r²SCAN", "program": "dft", "known_error": "On alloys and other crystals with few anions or none in our tests, it missed measured formation enthalpies by 0.05 eV per atom and volumes by 1.5% on average. Its competing phases and elements may have used any of our builds. Put on one zero, their energies agreed within 0.13 meV per atom in nine of ten, but about one magnetic run in fifty ended in another state."}, "notes": ["A learned potential took the relaxation's first steps, and DFT finished it. No distortion of lower symmetry was looked for, except any that an order of spins or orbitals brings, so the crystal may be unstable against one.", "The hull is built from a list of measured and predicted phases of these elements, in the same method. Most of those were relaxed by a learned potential and then loosely by DFT, which in a few left the potential's cell as it was.", "In our tests the cohesive energies of 22 transition metals missed by 0.4 eV per atom on average, and a compound carries its elements' errors in proportion.", "The states at the Fermi level are averaged over about 0.1 eV.", "The formation energy is relative to hcp Mg, bcc Nb and α-rhombohedral B."], "values": {"formation_energy_eV_per_atom": -0.513, "energy_above_hull_meV_per_atom": 11, "cohesive_energy_eV_per_atom": 6.0, "band_gap_eV": 0.0, "states_at_fermi_level_per_eV_per_atom": 0.34, "unenhanced_sommerfeld_coefficient_mJ_per_K2_per_mol_of_atoms": 0.79, "density_g_per_cm3": 4.71, "volume_Å3_per_atom": 9.42, "magnetic_order": "none", "dimensions_of_bonding": 3, "is_polar": false, "nearest_neighbours_Å": {"B–B": 1.76, "Nb–B": 2.46, "Mg–B": 2.52}, "neighbours": {"Mg": "12 B at 2.52 Å and 6 Mg at 3.04 Å", "Nb": "12 B at 2.46 Å and 6 Nb at 3.04 Å", "B": "3 B at 1.76 Å, 3 Nb at 2.46 Å and 3 Mg at 2.52 Å"}, "shortest_distances_of_other_pairs_Å": {"Mg–Nb": 3.52}, "lowest_mixture_of_other_formulas": [{"formula": "MgNb2B6", "space_group": "P6/mmm", "share_of_atoms": 0.5, "formation_energy_eV_per_atom": -0.63, "structure_is_from": "Alexandria"}, {"formula": "Mg2NbB6", "space_group": "P6/mmm", "share_of_atoms": 0.5, "formation_energy_eV_per_atom": -0.418, "structure_is_by_analogy": true}], "energy_above_that_mixture_meV_per_atom": 11}, "structure": {"cell": {"a": 3.044, "c": 7.044}, "sites": [["Mg", "1a", 0, 0, 0], ["Nb", "1b", 0, 0, 0.5], ["B", "4h", "1/3", "2/3", 0.2562]], "relaxed_in": "r²SCAN", "before_relaxation": {"source": "a calculated one, made by putting other elements into a structure from the Materials Project or the Crystallography Open Database and relaxing it with the learned potential PET-OMat", "space_group": "P6/mmm", "cell": {"a": 3.057, "c": 7.028}, "sites": [["Mg", "1a", 0, 0, 0], ["Nb", "1b", 0, 0, 0.5], ["B", "4h", "1/3", "2/3", 0.2549]]}}, "notes_on_the_results": {"notes": ["Another structure of this formula, one from OQMD in space group Immm, is level with the crystal, and its volume is about 2% smaller.", "No lower state came from starting with parallel or opposed spins."]}, "run_times": {"relaxation_and_ground_state": ["The learned potential PET-MAD, first guess at the structure, which DFT may not use (6 atoms): 17 s on 4 vCPUs (AMD EPYC).", "r²SCAN single point, 8 runs: from 4 s (6 atoms, 720 k-points, light settings) to 11 s (12 atoms, 360 k-points, spin-polarised, light settings) on 4 vCPUs (AMD EPYC), summing to 55 s.", "r²SCAN single point (12 atoms, 432 k-points, spin-polarised, light settings): 5 s on 16 vCPUs (AMD EPYC).", "r²SCAN relaxation (6 atoms, 864 k-points, 7 steps): 14 s on 4 vCPUs (AMD EPYC).", "r²SCAN single point with band energies (6 atoms, 1,014 k-points, bands at 320 k-points): 7 s on 4 vCPUs (AMD EPYC).", "Together these used 7.5 vCPU-minutes."]}}